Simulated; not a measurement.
{"formula": "Mg2NiNb2O8", "space_group": "C2/c", "property": "dielectric response", "method": {"name": "r²SCAN+U (U = 2.4 eV on Ni) finite displacements for the vibrations and the Born charges, by forces and Berry phases, and HSE06 perturbation theory for the electronic permittivity, at 0 K, in its magnetic order", "program": "dft", "known_error": "In our tests of this method on magnetic insulators in which HSE06 gave a value, most of them with a U, the electronic permittivity was typically 5% from the measured one (12 crystals, whose mean errors reached 10%), and the static one typically 7% (15, many measured at room temperature, whose mean errors reached 21%)."}, "notes": ["Perturbation theory here doesn't take r²SCAN with spin, so the electronic permittivity is HSE06's, on the same structure.", "The indices and the reflectance, at normal incidence, hold well below the gap and above the vibrations, and the polarisability is by Clausius and Mossotti's relation. A single permittivity is a mean over directions, and the single index and the reflectance follow from the mean electronic permittivity. The principal indices are listed lowest first, and the birefringence is their spread.", "Tensors have x along a and y in the plane of a and b, and a Born tensor is that of the atom at its site's listed position, with a row for each direction of the field. An element's sites are numbered in the structure's order.", "The listed frequencies are harmonic, at Γ and transverse, with each degenerate set given once. Stability away from Γ wasn't calculated.", "The remaining notes are on the crystal's structure and ground state.", "In our tests on oxides of divalent Mn or Ni, the gap in r²SCAN with a U was mostly too narrow, by up to 1.8 eV.", "r²SCAN+U can choose the wrong magnetic order, or give one to a crystal that really has none."], "caution": "The crystal's structure or ground state is in some doubt; see the notes after the results.", "structure": {"cell": {"a": 18.766, "b": 5.921, "c": 5.117, "beta": 90.69}, "sites": [["Mg", "8f", 0.2292, 0.1409, 0.253], ["Ni", "4e", 0, 0.1454, 0.25], ["Nb", "8f", 0.1141, 0.3297, 0.7551], ["O", "8f", 0.0581, 0.121, 0.9155], ["O", "8f", 0.0692, 0.3878, 0.4162], ["O", "8f", 0.1868, 0.3964, 0.0415], ["O", "8f", 0.19, 0.145, 0.6142]], "relaxed_in": "r²SCAN+U (U = 2.4 eV on Ni)", "starting_structure": "a calculated one from the Materials Project"}, "values": {"static_permittivity": 14.9, "electronic_permittivity": 4.15, "ionic_permittivity": 10.8, "refractive_index": 2.04, "principal_refractive_indices": [2.01, 2.016, 2.087], "birefringence": 0.077, "reflectance_below_the_gap": 0.117, "electronic_polarisability_Å3_per_formula_unit": 17.4, "static_permittivity_tensor": [[14.6, 0, -1.0], [0, 12.3, 0], [-1.0, 0, 17.8]], "electronic_permittivity_tensor": [[4.08, 0, -0.1], [0, 4.07, 0], [-0.1, 0, 4.32]], "born_charges_e": [{"site": "Mg", "mean": 2.29, "tensor": [[2.73, -0.03, 0], [-0.18, 2.07, 0.16], [-0.05, -0.44, 2.08]]}, {"site": "Ni", "mean": 2.47, "tensor": [[2.6, 0, -0.03], [0, 2.59, 0], [0, 0, 2.23]]}, {"site": "Nb", "mean": 5.62, "tensor": [[4.98, -0.06, -0.26], [-0.37, 5.42, -0.22], [-0.35, 0.27, 6.46]]}, {"site": "O1", "mean": -2.18, "tensor": [[-2.16, -1.22, 0.82], [-1.23, -2.57, 0.69], [0.81, 0.57, -1.82]]}, {"site": "O2", "mean": -2.41, "tensor": [[-1.56, -0.5, -0.5], [-0.42, -2.28, 0.93], [-0.56, 0.98, -3.38]]}, {"site": "O3", "mean": -2.3, "tensor": [[-2.55, 0.21, -0.57], [0.2, -1.79, -0.43], [-0.46, -0.47, -2.58]]}, {"site": "O4", "mean": -2.25, "tensor": [[-2.74, 0.88, 0.52], [1.02, -2.15, -0.48], [0.62, -0.31, -1.87]]}], "infrared_active_frequencies_cm-1": [108, 129, 170, 188, 193, 206, 228, 238, 255, 259, 260, 270, 289, 304, 320, 330, 343, 350, 381, 388, 408, 439, 446, 481, 489, 495, 502, 533, 544, 594, 600, 606, 671, 681, 783, 813], "permittivity_that_each_adds": [0.12, 0.17, 0.2, 0.42, 0.74, 0.07, 0.1, 0.01, 1.29, 1.28, 0.42, 0.04, 0.63, 0.31, 0.34, 0.0, 0.01, 0.64, 0.18, 0.06, 0.33, 0.54, 0.23, 0.21, 0.81, 0.2, 0.06, 0.14, 0.13, 0.24, 0.17, 0.05, 0.45, 0.06, 0.09, 0.02], "other_optical_frequencies_cm-1": [109, 114, 152, 158, 174, 199, 206, 210, 215, 226, 252, 272, 275, 289, 301, 301, 336, 344, 346, 353, 364, 380, 420, 425, 426, 461, 480, 481, 497, 532, 542, 545, 584, 593, 599, 697, 773, 802, 860], "highest_polar_longitudinal_frequency_cm-1": 868}, "ground_state": {"method": "r²SCAN+U", "program": "dft", "energy_above_hull_meV_per_atom": 26, "magnetic_order": "ferromagnetic", "kind_of_order_is_decided_in_this_method": false}, "notes_on_the_results": {"notes": ["Of the 10.8 that the ions add to the mean permittivity, 1.29 comes from the vibration at 255 cm⁻¹ (kinetic energy 76% O) and 1.28 from that at 259 cm⁻¹ (55% O, 22% Mg and 14% Ni). The lowest vibration that adds 0.1 or more is at 108 cm⁻¹ (48% Nb, 27% Mg, 13% O and 13% Ni), and adds 0.12. The polar vibrations' mean frequency, weighted by what each adds and taken over inverse squares, is 273 cm⁻¹.", "The lowest optical vibration's kinetic energy is 48% Nb, 27% Mg, 13% O and 13% Ni, and the highest one's 87% O and 13% Nb.", "The structure's symmetry forbids piezoelectricity.", "For comparison, the crystal was relaxed again and calculated wholly in PBEsol, with a U of 6.2 eV on Ni. Its volume there is 0.2% smaller. Its gap on the k-mesh is then 3.29 eV. That gives a mean electronic permittivity of 4.71 and a static one of 15.9, with the lowest vibration at 106 cm⁻¹. That relaxation, and any run in PBEsol with phonons or Berry phases, count in this record's times, but not in its values.", "The remaining notes are on the crystal's structure and ground state.", "The magnetic order is undecided, since the lowest states are too close to rank with confidence."]}, "run_times": {"this_property": ["r²SCAN+U finite-difference Γ-point phonons with their ground state (26 atoms, 36 k-points, spin-polarised): 15 min on 16 vCPUs (AMD EPYC).", "r²SCAN+U single point with Berry-phase polarisation (26 atoms, 80 k-points, spin-polarised): 3.5 min on 4 vCPUs (Intel Xeon 6975P-C).", "r²SCAN+U single point with Berry-phase polarisation, 23 runs (26 atoms, 80 k-points, spin-polarised): 78 s to 5.8 min each on 16 vCPUs, summing to 53 min.", "r²SCAN+U single point with Berry-phase polarisation, 16 runs (26 atoms, 80 k-points, spin-polarised): 17 to 18 s each on one H100 GPU, summing to 4.6 min.", "HSE06 single point (26 atoms, 15 k-points, spin-polarised): 24 s on 16 vCPUs (AMD EPYC).", "HSE06 DFPT permittivity and Born charges with their ground state (26 atoms, 15 k-points, spin-polarised): 7.8 min on 32 vCPUs (AMD EPYC).", "PBEsol+U single point, 2 runs (26 atoms, spin-polarised): 11 s (36 k-points) and 31 s (128 k-points) on 4 vCPUs (AMD EPYC 9R45).", "PBEsol+U relaxation (26 atoms, 36 k-points, spin-polarised, 6 steps): 34 s on 4 vCPUs (Intel Xeon 6975P-C).", "PBEsol+U single point with band energies, 3 runs (26 atoms, 128 k-points, spin-polarised): from 47 s (bands at 20 k-points) to 2.1 min (bands at 61 k-points) on 4 vCPUs (Intel Xeon), summing to 4.8 min.", "PBEsol+U DFPT Γ-point phonons, permittivity and Born charges with their ground state (26 atoms, 36 k-points, 192-point k-mesh for the field's response in a reduced basis, spin-polarised): 11 min on 32 vCPUs (Intel Xeon).", "Together these used 29 vCPU-hours and 4.6 min of an H100."]}}